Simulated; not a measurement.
{"film": "amorphous In–Ga–Zn oxide (In:Ga:Zn = 10:1:1)", "defect": "one added H", "method": "Plane-wave PAW DFT in VASP 6.6.1, with the potentials In_d, Ga_d_GW, Zn, O and H, at 450 eV, in a periodic amorphous cell of about 72 metal atoms, made self-consistent at the one k-point (¼, ¼, ¼). Each run begins with a rough one in PBEsol, which in a charged cell gives a BRMIX warning, as it starts from neutral atoms. Every run is a single point at a structure that r²SCAN relaxed in our DFT code, in a cell that a learned potential had quenched. A defect's structure is a minimum from a search about one site. It needn't be the lowest there, nor its charge the stable one. The cell has one defect for about 100 O, and a uniform background cancels any charge. Its O are matched to the perfect film's by the least movement, which also names any vacant site, and a distance from the defect is from the nearest of that site and its H. r²SCAN and LAK are meta-GGAs, and HSE06 is a screened hybrid. A shift is a core electron's binding energy, as XPS sees it, less its element's mean in the perfect cell. An initial-state shift has no hole, and is that of the depth of r²SCAN's 1s level, for the metals too. A shift with the hole comes from the cost in total energy of taking an electron from one atom's O 1s, In 3d, Ga 2p or Zn 2p shell and out of the cell, while the valence electrons relax, without spin, and the atoms and the other core electrons are held. That cost less the 1s level's depth is set against its mean over eight O, or two atoms of that metal, drawn at random from the perfect cell, and the difference is added to the initial-state shift. A defect's cell is aligned with the perfect one on the levels of the half of the atoms that lie furthest from the defect. The atoms described are any hydroxyl's O, the nearest metal to any H on metal and, where electrons are trapped, the nearby metal or pair of metals whose spheres gain most s electrons in r²SCAN. Beside an H, those must also match the metals that hold the electrons in our DFT code. If that leaves no O or no metal, the most changed one is added, which is that within 4 Å whose 1s level the defect moves most, up or down. In, Ga and Zn count as bonded to O within 2.65, 2.35 and 2.5 Å, and to H within 2.45, 2.2 and 2.25, and H to O within 1.3.", "film's_making": "The film is modelled by 7 cubic, periodic and stoichiometric cells of 177 atoms, with no surface and no hydrogen of their own. A learned potential cooled each from a melt, at 30 K/ps from 1,900 to 700 K, at no pressure. Most compositions were cooled more slowly, but those like this one then tend to crystallise. 1 more of this film's cells was dropped for beginning to crystallise. r²SCAN relaxed the cells to zero pressure, though a cube keeps a shear stress of about 1 GPa, and aged them: it put a vacancy (neutral, and +2) or a proton at each O, or a hydride beside each metal atom, relaxed, undid that and relaxed again, and kept any form that was over 0.04 eV lower with no O–O or metal–metal bond. A wider search can still find lower ones. A sputtered or ALD film isn't made so, and its structure may differ.", "known_errors": "An initial-state shift can have the wrong sign beside a defect: in our first 450 or so defects, r²SCAN's hole added 0.4 to 1.0 eV at a hydroxyl, and took 0.3 to 1.0 eV from a metal with trapped electrons, 0.2 ± 0.1 from a hydride's metal and 0.1 ± 0.2 from an O beside a vacancy. Beside a charged defect that was alone, with no free carriers, the shifts would be roughly 0.2 eV higher for each positive charge and lower for each negative one, which can be 100% of them, and that isn't added. The few drawn atoms leave the zero of the shifts with a hole unsure by about 0.04 eV, or 8% of a shift of 0.5 eV. In five defects' cells, a cutoff of 600 eV or four k-points moved r²SCAN's shifts by at most 0.01 eV, or 2% of their mean size. Between gases, such shifts were within about 5% of those of PySCF with all electrons, though each metal had only two or three gases. No larger cell was tried, and no second code has repeated a film.", "lab_check": "Against hydroxyls' measured O 1s shifts in eight crystalline hydroxides and oxyhydroxides, r²SCAN's were 14% (0.16 eV) off on average, mostly too small, which passes our bar of 25%. LAK's and HSE06's were 12% off. In amorphous InGaZnO₄, ZnGa₂O₄ and ZnAl₂O₄, seven separations of O 1s from a metal's line, less the same in that metal's own oxide, were 92% (0.23 eV) off in r²SCAN, which misses that bar, though the sources themselves scatter by 0.1 to 0.3 eV. The shifts of metal–metal bonds in GaSe and InSe had the right sign and were 33% too small, but are too few for a test. No shift at a vacancy or a hydride was checked.", "series": "XPS shifts: added H atoms in amorphous In–Ga–Zn oxide (In:Ga:Zn = 10:1:1)", "cell": {"name": "cell 6, site 79", "atoms_with_no_defect": "In60 Ga6 Zn6 O105", "side_Å": 13.31, "film's_density_g/cm³": 6.57}, "charge": "+1", "hydrogen_is": "a hydroxyl", "atoms_within_4_Å_of_the_defect_or_described_below,_by_their_numbers_in_this_cell,_xyz_in_Å": "H 177: 0.00 0.00 0.00; O 126: 0.69 0.19 -0.65; O 94: -1.33 -1.65 -0.15; O 88: 1.14 -1.20 1.83; In 55: 2.34 -0.97 0.13; In 26: 1.03 2.34 -0.20; O 79: -1.16 2.28 -0.36; In 39: -0.21 -1.70 -1.94; O 174: 0.55 1.72 1.89; In 9: -0.82 -2.05 1.79; In 46: -1.58 1.82 1.98; O 108: -1.87 -0.38 2.61; O 149: 1.52 -2.64 -1.16; In 1: -2.19 1.53 -2.04; O 82: 0.48 -0.33 -3.36; In 50: 1.72 0.40 3.10; O 137: 2.70 2.32 -1.38; O 134: 3.95 0.34 0.30; O 173: -2.20 -2.02 -2.65", "about_this_form": ["The film doesn't go back once this defect is undone, so its changes include a lasting rearrangement."], "atoms": [{"line": "O 1s of atom 126", "is": "a hydroxyl's O", "neighbours_(and_how_many_O_each_metal_has)": "In at 2.16 Å (6 O), In at 2.22 Å (5 O), In at 2.46 Å (6 O); H at 0.970 Å", "from_the_defect_Å": 0.97, "in_the_perfect_film": "Ga at 2.00 Å (5 O), In at 2.09 Å (5 O), In at 2.15 Å (5 O), In at 2.36 Å (6 O)", "moved_from_there_Å": 0.49, "initial-state_shift_in_r²SCAN_eV": 0.85, "of_which_the_change_from_the_perfect_film_eV": 0.91, "shift_with_the_hole_eV": {"r²SCAN": 1.6, "LAK": 1.74, "HSE06": 1.59}}, {"line": "In 3d of atom 39", "is": "the most changed metal within 4 Å", "neighbours": "O at 2.09, 2.12, 2.12, 2.13, 2.25 and 2.46 Å; nearest metal In at 3.10 Å", "from_the_defect_Å": 2.59, "in_the_perfect_film": "O at 2.10, 2.11, 2.14, 2.19, 2.25 and 2.36 Å; nearest metal Ga at 3.12 Å", "moved_from_there_Å": 0.15, "initial-state_shift_in_r²SCAN_eV": -0.14, "of_which_the_change_from_the_perfect_film_eV": 0.2, "shift_with_the_hole_eV": {"r²SCAN": -0.08, "LAK": -0.1, "HSE06": -0.09}}], "other_atoms_within_4_Å": {"columns": "the atom (and its neighbours), its distance from the defect in Å, its initial-state shift in r²SCAN, and the change in that from the perfect film, in eV", "rows": ["O 94 (In3) 2.13 -0.14 0.13", "O 88 (In4) 2.47 -0.21 -0.19", "In 55 (6 O, was 5 O) 2.54 -0.06 -0.02", "In 26 (5 O) 2.57 0.22 0.03", "O 79 (In4) 2.58 0.57 -0.05", "O 174 (In4) 2.61 0.22 -0.03", "In 9 (5 O) 2.84 0.28 0.02", "In 46 (6 O) 3.12 0.71 -0.05", "O 108 (In3Zn) 3.24 0.41 -0.02", "O 149 (In4) 3.26 -0.29 0.13", "In 1 (4 O) 3.36 0.73 -0.02", "O 82 (In2Ga) 3.41 0.29 0.44", "In 50 (5 O) 3.57 -0.10 -0.07", "O 137 (In3, was In2Ga) 3.82 -0.63 -0.57", "O 134 (In3) 3.97 -0.52 -0.21", "O 173 (In3) 3.99 -0.36 0.15"]}, "initial-state_shifts_in_r²SCAN_of_the_cell's_104_O_other_than_a_hydroxyl's": {"mean_change_from_the_perfect_film_of_the_10_within_4_Å_eV": -0.02, "greatest_eV": {"here": 0.97, "at_the_same_sites_in_the_perfect_film": 0.9}, "number_over_+0.8_eV": {"here": 1, "at_the_same_sites_in_the_perfect_film": 1}}, "rough_addition_to_the_shifts_beside_the_defect_if_it_were_alone,_with_no_background_or_free_carriers,_as_a_point_charge_in_the_film's_calculated_static_permittivity_eV": 0.17, "mean_seconds_for_one_hole_on_16_vCPUs,_with_the_last_two_starting_from_r²SCAN's_orbitals": {"the start in PBEsol": 208, "r²SCAN": 284, "LAK": 396, "HSE06": 2164}, "run_times": ["r²SCAN ground state, with core levels and field gradients, in VASP, 2 runs (177 to 178 atoms): 537 to 793 s each on 16 vCPUs (AMD EPYC).", "single points with a core hole in r²SCAN, then LAK, then HSE06, in VASP, 2 runs (178 atoms): 2,850 to 3,254 s each on 16 vCPUs (AMD EPYC, Intel Xeon).", "LAK ground state, with core levels and field gradients, in VASP (178 atoms): 1,147 s on 16 vCPUs (AMD EPYC).", "HSE06 ground state, with core levels and field gradients, in VASP (178 atoms): 2,753 s on 16 vCPUs (AMD EPYC)."]}